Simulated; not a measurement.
{"formula": "Ti4Zn3Al", "space_group": "Pmmm", "property": "orbital make-up of the electronic states", "method": {"name": "r²SCAN, with Löwdin's projections of the states", "program": "our DFT code", "known_error": "In our tests on 61 crystals, our DFT code and VASP agreed within 0.05 eV on a centre and 1 point on a share nine times in ten, but another choice of orbitals often changes a share by 10 to 60% of itself, and typically moves a centre by 0.1 eV, or by 0.3 for an early metal's d and 0.7 for a metal's p."}, "notes": ["Our DFT code projects the states on free atoms' orbitals, made orthogonal by Löwdin's method, and our own script averages over energy, so counts and shares are approximate.", "A shell's centre is the mean energy of the middle 80% of its filled states, over all its element's atoms, and its marks are the means around their 10% and 90% points. Its count includes its share of the bonds, so a formally empty shell has one too.", "In our tests against measurement (in arXiv:1505.05245 and arXiv:2007.11150), r²SCAN put the d states of Zn and Cd 1.6 to 3.2 eV too high.", "Energies are from the Fermi level, and states are counted down to −17 eV. A shell may have gaps between its marks, so its centre is a mean and needn't be a level. Weight in a distant band can pull a mark far out, and the centre too.", "Densities of states are of both spins, and are converged to about 5%, except beside narrow peaks and in dips. Those at the Fermi level are averaged over about 0.1 eV, so beside a steep edge they take in its tail.", "The rest of the states lies in shells that aren't named, such as most elements' outer s, or in no orbital, as between the atoms. Most metals' empty p shells aren't projected on, so their neighbours' counts and shares take in part of that weight.", "The remaining notes are on the crystal's structure and ground state.", "r²SCAN can give a metal moments that are too large, or that the real one lacks, and can choose the wrong order."], "structure": {"cell": {"a": 3.967, "b": 3.959, "c": 7.927}, "sites": [["Ti", "1a", 0, 0, 0], ["Ti", "1c", 0, 0, 0.5], ["Ti", "2r", 0, 0.5, 0.2468], ["Zn", "1f", 0.5, 0.5, 0], ["Zn", "2s", 0.5, 0, 0.2505], ["Al", "1h", 0.5, 0.5, 0.5]], "relaxed_in": "r²SCAN", "starting_structure": "a calculated one from the Alexandria database"}, "values": {"filled_shells": {"Ti 3d": {"electrons_per_atom": 3.1, "centre_eV": -1.55, "lower_mark_eV": -4.2, "upper_mark_eV": -0.4}, "Zn 3d": {"electrons_per_atom": 9.9, "centre_eV": -7.27, "lower_mark_eV": -7.5, "upper_mark_eV": -7.0}, "Al 3p": {"electrons_per_atom": 2.9, "centre_eV": -2.88, "lower_mark_eV": -6.3, "upper_mark_eV": -0.9}}, "states_at_the_fermi_level_per_eV_per_atom": 0.46, "mean_states_per_eV_per_atom_in_ranges_from_the_fermi_level": {"−1.5 to 0 eV": 0.77, "−0.3 to 0 eV": 0.49, "0 to 0.3 eV": 0.45, "0 to 1.5 eV": 0.76}, "shares_at_the_fermi_level_percent": {"Ti 3d": 80, "Al 3p": 6, "Zn 3d": 1, "the rest": 13}, "states_at_the_fermi_level_per_eV_per_atom_of_its_element": {"Ti 3d": 0.73, "Zn 3d": 0.013, "Al 3p": 0.21}}, "ground_state": {"method": "r²SCAN", "program": "our DFT code", "energy_above_hull_meV_per_atom": 0, "magnetic_order": "antiferromagnetic"}, "notes_on_the_results": {"notes": ["Within 1.5 eV of the Fermi level the density of states, per eV and atom and averaged over about 0.1 eV, is highest (1.11) at the upper end of that range. Within 1.5 eV of the Fermi level it is lowest (0.45) at +0.20 eV."]}, "run_times": {"this_property": ["Our DFT code, r²SCAN single point with density of states (16 atoms, 225 k-points, 1,377-point k-mesh for the density of states, spin-polarised): 59 s on 16 vCPUs (AMD EPYC)."]}}